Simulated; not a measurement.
{"formula": "KReOBr4", "space_group": "C2/m", "property": "plasma frequency and Fermi velocity", "method": {"name": "r²SCAN+rVV10", "program": "The DFT code and BoltzTraP2 26.3.1", "known_error": "In our tests on 28 metals, its plasma frequencies missed the measured ones by 13% in the median and were mostly too high, most of all in the magnets Fe and FeSn, at 1.7 and 2.6 times the measured."}, "notes": ["BoltzTraP2 interpolated the bands from 431 irreducible k-points. The sums over the Fermi surface are at 300 K, without spin–orbit coupling. The plasma frequency is Drude's, unscreened. All electrons are taken to have one mean free path λ, which isn't calculated. Correlations that make electrons heavier are left out.", "These are the figures of the magnetic order that is given, and can change much with that order.", "The remaining notes are on the crystal's structure and ground state.", "Without a U, r²SCAN+rVV10 can turn an insulating oxide or halide with moments into a metal.", "The magnetic orders were compared without spin–orbit coupling, which is strong on Re, and can change which is lowest.", "r²SCAN+rVV10 can give a metal moments that are too large, or that the real one lacks, and can choose the wrong order."], "caution": "Some of these results are doubtful; see the notes after them.", "structure": {"cell": {"a": 13.196, "b": 3.758, "c": 7.596, "beta": 107.45}, "sites": [["K", "2a", 0, 0, 0], ["Re", "2d", 0, 0.5, 0.5], ["O", "2c", 0, 0, 0.5], ["Br", "4i", 0.3555, 0, 0.1954], ["Br", "4i", 0.3609, 0, 0.6629]], "relaxed_in": "r²SCAN+rVV10", "starting_structure": "a calculated one, made by putting other elements into a structure from the Materials Project or the Crystallography Open Database and relaxing it with the learned potential PET-OMat"}, "values": {"plasma_frequency_eV": 1.98, "rms_fermi_velocity_1e5_m_per_s": 7.42, "resistivity_times_mean_free_path_1e-16_ohm_m2": 92.5, "lowest_plasma_frequency_eV": 0.06, "highest_plasma_frequency_eV": 3.43, "resistivity_times_mean_free_path_along_best_axis_1e-16_ohm_m2": 30.9, "resistivity_times_mean_free_path_along_worst_axis_1e-16_ohm_m2": null}, "ground_state": {"method": "r²SCAN+rVV10", "program": "dft", "energy_above_hull_meV_per_atom": 18, "magnetic_order": "antiferromagnetic"}, "notes_on_the_results": {"notes": ["The plasma frequency is 3.43 eV along b, 0.11 at 20° from the normal to the bc plane and 0.06 at 20° from c, with a root mean square of 1.98. On their own k-mesh, these sums have 0.070 states per eV and atom at the Fermi level.", "The resistivity times λ is 30.9 × 10⁻¹⁶ Ω m² along b, 29000 at 20° from the normal to the bc plane and 94000 at 20° from c, with a harmonic mean of 92.5. A product of over 999 isn't given as a value, since it is only rough, and the k-mesh's noise can make it far too low.", "A plasma frequency under 0.2 eV may be mostly the k-mesh's noise.", "Its free electrons move almost only along one direction. Such a metal often opens a gap by a Peierls distortion, which needs a larger cell or less symmetry than the relaxation allows."]}, "run_times": {"this_property": ["r²SCAN+rVV10 single point with band energies, 5 runs (14 atoms, 300 k-points, spin-polarised): from 24 s (bands at 64 k-points) to 67 s (bands at 431 k-points) on 16 vCPUs (Intel Xeon), summing to 4.0 min.", "BoltzTraP2, band interpolation and Boltzmann transport, 3 runs (14 atoms, 10 bands): from 3 s (64 irreducible k-points) to 3 s (431 irreducible k-points) on 4 vCPUs (AMD EPYC), summing to 9 s.", "Together these used 64 vCPU-minutes."]}}